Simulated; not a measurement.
{"formula": "MgAu4Zn2Al", "space_group": "R-3m", "property": "orbital make-up of the electronic states", "method": {"name": "r²SCAN, with Löwdin's projections of the states", "program": "our DFT code", "known_error": "In our tests on 61 crystals, our DFT code and VASP agreed within 0.05 eV on a centre and 1 point on a share nine times in ten, but another choice of orbitals often changes a share by 10 to 60% of itself, and typically moves a centre by 0.1 eV, or by 0.3 for an early metal's d and 0.7 for a metal's p."}, "notes": ["Our DFT code projects the states on free atoms' orbitals, made orthogonal by Löwdin's method, and our own script averages over energy, so counts and shares are approximate.", "A shell's centre is the mean energy of the middle 80% of its filled states, over all its element's atoms, and its marks are the means around their 10% and 90% points. Its count includes its share of the bonds, so a formally empty shell has one too.", "In our tests against measurement (in arXiv:1505.05245 and arXiv:2007.11150), r²SCAN put the d states of Zn and Cd 1.6 to 3.2 eV too high.", "Energies are from the Fermi level, and states are counted down to −12 eV, or −17 for Zn 3d and Al 3p. A shell may have gaps between its marks, so its centre is a mean and needn't be a level. Weight in a distant band can pull a mark far out, and the centre too.", "Densities of states are of both spins, and are converged to about 5%, except beside narrow peaks and in dips. Those at the Fermi level are averaged over about 0.1 eV, so beside a steep edge they take in its tail.", "These states are calculated without spin–orbit coupling, which would split Au 5d."], "caution": "Some of these results are doubtful; see the notes after them.", "values": {"filled_shells": {"Au 5d": {"electrons_per_atom": 9.7, "centre_eV": -5.45, "lower_mark_eV": -7.1, "upper_mark_eV": -4.0}, "Zn 3d": {"electrons_per_atom": 10.0, "centre_eV": -8.02, "lower_mark_eV": -8.3, "upper_mark_eV": -6.9}, "Al 3p": {"electrons_per_atom": 2.9, "centre_eV": -4.61, "lower_mark_eV": -8.5, "upper_mark_eV": -0.9}}, "states_at_the_fermi_level_per_eV_per_atom": 0.24, "mean_states_per_eV_per_atom_in_ranges_from_the_fermi_level": {"−1.5 to 0 eV": 0.24, "−0.3 to 0 eV": 0.24, "0 to 0.3 eV": 0.25, "0 to 1.5 eV": 0.25}, "shares_at_the_fermi_level_percent": {"Al 3p": 13, "Au 5d": 11, "Zn 3d": 1, "the rest": 75}, "states_at_the_fermi_level_per_eV_per_atom_of_its_element": {"Au 5d": 0.054, "Zn 3d": 0.006, "Al 3p": 0.26}}, "structure": {"cell": {"a": 4.5, "c": 22.091}, "sites": [["Mg", "3a", 0, 0, 0], ["Au", "6c", 0, 0, 0.1293], ["Au", "6c", 0, 0, 0.3804], ["Zn", "6c", 0, 0, 0.2549], ["Al", "3b", 0, 0, 0.5]], "relaxed_in": "r²SCAN", "starting_structure": "a calculated one from the Alexandria database"}, "ground_state": {"method": "r²SCAN", "program": "our DFT code", "energy_above_hull_meV_per_atom": 27, "magnetic_order": "none"}, "notes_on_the_results": {"notes": ["Within 1.5 eV of the Fermi level the density of states, per eV and atom and averaged over about 0.1 eV, is highest (0.28) at the lower end of that range. Within 1.5 eV of the Fermi level it is lowest (0.21) at +0.65 eV.", "The rest of the states lies in shells that aren't named, such as most elements' outer s, or in no orbital, as between the atoms. At the Fermi level it is so large that the named shells are a poor description. Most metals' empty p shells aren't projected on, so their neighbours' counts and shares take in part of that weight."]}, "run_times": {"this_property": ["Our DFT code, r²SCAN single point with density of states (8 atoms, 9×9×9 k-mesh, 17×17×17 k-mesh for the density of states): 22 s on 16 vCPUs (AMD EPYC)."]}}